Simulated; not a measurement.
{"step": "SiHN(CH3)2* → SiN(CH3)2* + H*", "face": "HfSi(210)", "about": "Part of a network of reactions for the thermal atomic layer deposition of HfSi on itself. The slab was cut from the crystal at rev-vdW-DF2's lattice (a = 6.878, b = 3.778, c = 5.234 Å), and is 6.0 Å thick, with its lowest 42% of atoms held and Si outermost. In rev-vdW-DF2 it had the lowest surface energy of 39 endings of 9 low-index faces that aren't polar, each in its smallest cell, at chemical potentials midway between those of the film's equilibria with its two neighbouring solids. In rev-vdW-DF2's tests of this slab with Cl, CO and an adatom, a finer k-mesh than the energies' moved an energy of adsorption by up to 0.004 eV (0.2%), a wider cell (where the site was the same) by 0.009 eV (0.5%), and more held layers by 0.07 eV (4.1%), where the percentages are of those energies' mean size.", "method": "Plane-wave PAW DFT in our DFT code. rev-vdW-DF2 made the structures and vibrations, from starts that learned potentials proposed, and r²SCAN+rVV10, optB88-vdW and RPBE are single points on those structures. optB88-vdW is close kin to rev-vdW-DF2, so their agreement shows little, and RPBE has no dispersion, so it binds large fragments too weakly. A star marks what is adsorbed. Each fragment is alone in its cell on a clean face, where a film that grows is crowded and rough. Energies are electronic, with no zero-point energy unless they say so. The slab is Hf24Si24, with its lowest 20 atoms held, in a cell of 1.07 nm² by 22.5 Å, with a dipole correction. Its k-mesh is 2×2 shifted for structures and 3×3 for energies, which are extrapolated from a Gaussian smearing of 0.2 eV. Each energy had a search for lower electronic states. rev-vdW-DF2's also tested for a magnet, and the other methods have spin only where it found one. Wavenumbers are with the slab held still, so by the reduced mass the stretch of a bond to one of its atoms is too low, by up to about half where that atom is much the lighter. Reactants and products are each at their lowest found, and apart, from runs that aren't among those timed here. Atoms count as bonded within 1.22 times the sum of their covalent radii plus 0.1 Å, and hollows of different stacking aren't told apart.", "search": "The learned potential PET-MAD began 18 scans and 40 guesses with the bonds half made, and refined the lowest, which it also tried at 24 other places. Another learned potential climbed from 32 copies of the lowest tops. DFT tried 3 of the lowest paths, and a lower one may exist. Moves between sites and conformers are taken to be faster than the step. One calculator jumped between all these structures, which is the likely cause of any warning on its trajectory's energy.", "known_errors": ["Against 15 barriers of small molecules on Ru, Rh, Ir and NiAl, derived from measurements (three are those of functionals that match molecular beams, one of them RPBE), the mean absolute error was 0.41 eV (46% of the mean size) in rev-vdW-DF2, 0.50 (55%) in r²SCAN+rVV10, 0.35 (39%) in optB88-vdW and 0.16 (18%) in RPBE. On average rev-vdW-DF2 put the 7 from the gas 0.56 eV (77%) too low, the 5 splittings on the surface 0.29 eV (31%) too low and the 3 recombinations 0.28 eV (22%) too high. In rev-vdW-DF2, 29 differences between them of over 0.2 eV (0.87 on average) were 58% off, and 86% had the right sign. So rev-vdW-DF2 missed our pass mark (0.2 eV and 25%, with differences under 50% off and 85% right in sign). RPBE met it. Trends between faces are barely tested. No measured case had a halogen, a precursor or a large ligand, or was on Mo or a silicide.", "A random 162 steps were searched again on PET-MAD alone, about three times as hard and from another seed. In rev-vdW-DF2 its top was over 0.1 eV lower (about 14% of a typical barrier) in 24, and that much higher in 11. Only 10 of the lower ones were converged saddles that lead to the products, and those were at most 0.5 eV lower.", "As a test of the program alone, VASP made r²SCAN+rVV10 single points on the same structures for 1099 steps of smaller fragments without spin. Its barriers differed from our DFT code's by a mean 0.004 eV (0.6% of their mean size), and by at most 0.03."], "outcome": "The top is a saddle that was converged on DFT's forces, with a negative curvature along its mode. DFT relaxations from its two sides gave the structures before and after it. Those could stop at 0.05 eV/Å, so either may be a shelf and no true minimum.", "top_above_the_reactants_eV": {"rev-vdW-DF2": 0.56, "r²SCAN+rVV10": 0.68, "optB88-vdW": 0.61, "RPBE": 0.66, "range": "0.12 eV, 19% of their mean size (0.12 eV without RPBE)"}, "reaction_energy_eV": {"rev-vdW-DF2": 0.22, "r²SCAN+rVV10": 0.31, "optB88-vdW": 0.26, "RPBE": 0.33, "range": "0.11 eV, 39% of their mean size (0.09 eV without RPBE)", "signs": "agree"}, "rates": {"about": "By transition-state theory, at kT/h over the highest in free energy of the top and the two sides, with no tunnelling, diffusion or count of equivalent paths. Where two fragments meet, a constant is per site, and is to be multiplied by both coverages. The adsorbate's atoms vibrate harmonically on a rigid slab, with imaginary modes and those under 50 cm⁻¹ raised to that, which understates the entropy of what is loosely bound.", "°C": [200, 300, 400], "forward": {"rev-vdW-DF2_zero_point_change_to_the_top_eV": -0.09, "rev-vdW-DF2_prefactor_over_the_top_at_300_°C_per_s": "9.5e+12", "log10_rate_constant_per_s": {"rev-vdW-DF2": [7.8, 8.8, 9.5], "r²SCAN+rVV10": [6.6, 7.8, 8.6], "optB88-vdW": [7.4, 8.4, 9.1], "RPBE": [6.9, 8.0, 8.8], "range": [1.2, 1.0, 0.9], "range_without_RPBE": [1.2, 1.0, 0.9]}}, "backward": {"rev-vdW-DF2_zero_point_change_to_the_top_eV": -0.06, "rev-vdW-DF2_prefactor_over_the_top_at_300_°C_per_s": "9.9e+12", "log10_rate_constant_per_s": {"rev-vdW-DF2": [9.9, 10.5, 10.9], "r²SCAN+rVV10": [9.6, 10.2, 10.7], "optB88-vdW": [9.8, 10.4, 10.8], "RPBE": [10.0, 10.6, 11.0], "range": [0.4, 0.4, 0.3], "range_without_RPBE": [0.3, 0.3, 0.2]}}}, "in_rev-vdW-DF2": {"apart": {"SiHN(CH3)2*": "N to 1 Hf; Si to 2 Hf and 1 Si", "SiN(CH3)2*": "N to 1 Hf; Si to 2 Hf and 1 Si", "H*": "H to 2 Hf"}, "along_the_path": {"before": {"eV_against_the_top_on_the_structures_mesh": -0.38, "parting_Si10–H11_Å": 1.6, "bonded": "N to 1 Hf; Si to 2 Hf and 1 Si; H to 1 Hf"}, "top": {"eV_against_the_top_on_the_structures_mesh": 0.0, "parting_Si10–H11_Å": 2.1, "bonded": "N to 1 Hf; Si to 2 Hf and 1 Si; H to 1 Hf"}, "after": {"eV_against_the_top_on_the_structures_mesh": -0.34, "parting_Si10–H11_Å": 2.95, "bonded": "N to 1 Hf; Si to 2 Hf and 1 Si; H to 2 Hf"}}, "at_the_top": {"bonds_to_the_slab_Å": {"N5–Hf(s)": [2.27], "Si10–Si(s)": [2.43], "Si10–Hf(s)": [2.74, 2.98], "H11–Hf(s)": [1.97]}, "own_bonds_Å": {"C1–N5": 1.49, "N5–C6": 1.48, "N5–Si10": 1.91}, "bader_charge_e": -0.67, "bader_charges_e": {"C1": 0.28, "N5": -1.38, "C6": 0.29, "Si10": 0.47}, "work_function_eV": {"clean": 4.4, "with_it": 4.01}, "d_band_centre_of_the_bonded_atoms_when_clean_eV": 1.42, "largest_move_of_a_slab_atom_Å": 0.18, "wavenumbers_cm-1": "814i 79 113 136 179 201 231 236 267 309 338 437 491 509 888 1006 1071 1089 1129 1200 1329 1379 1405 1422 1427 1440 1443 2898 2904 2969 2971 3017 3024", "structure_Å": "C1 0.00 0.00 2.78; H2 0.46 -0.07 3.78; H3 0.30 0.95 2.32; H4 -1.10 -0.01 2.88; N5 0.43 -1.14 1.93; C6 -0.01 -2.40 2.59; H7 0.39 -2.44 3.62; H8 0.33 -3.27 2.03; H9 -1.11 -2.42 2.64; Si10 2.31 -1.15 1.62; H11 2.46 -3.10 0.85; Hf(s) 0.04 -0.80 -0.28; Hf(s) 3.03 -2.19 -0.81; Si(s) 2.35 0.66 0.01"}}, "run_times": ["a search for a fragment's poses with the learned potential PET-MAD (59 atoms): 379 s on 16 vCPUs (Intel Xeon).", "a search for a step's saddles with the learned potential PET-MAD (59 atoms): 207 s on 16 vCPUs (AMD EPYC).", "rev-vdW-DF2 search for a saddle and its ends in our DFT code, with the learned potential PET-MAD choosing the steps (59 atoms): 1,657 s on 16 vCPUs (Intel Xeon).", "rev-vdW-DF2 relaxation of a slab in our DFT code (48 atoms): 69 s on 16 vCPUs (Intel Xeon).", "rev-vdW-DF2 single point on a slab in our DFT code, with a search for lower electronic states, 3 runs (48 to 59 atoms): 25 to 342 s each on 16 vCPUs (Intel Xeon).", "r²SCAN+rVV10 single point on a slab in our DFT code, with a search for lower electronic states, 2 runs (48 to 59 atoms): 90 to 204 s each on 16 vCPUs (AMD EPYC, Intel Xeon).", "optB88-vdW single point on a slab in our DFT code, with a search for lower electronic states, 2 runs (48 to 59 atoms): 50 to 71 s each on 16 vCPUs (AMD EPYC, Intel Xeon).", "RPBE single point on a slab in our DFT code, with a search for lower electronic states, 2 runs (48 to 59 atoms): 24 to 44 s each on 16 vCPUs (AMD EPYC, Intel Xeon).", "searches for saddles and their ends with a learned potential, and not DFT (59 atoms): 15 s on one shared H100.", "rev-vdW-DF2 force constants of an adsorbate by finite differences in our DFT code, 2 runs (59 atoms): 705 to 1,214 s each on 16 vCPUs (Intel Xeon)."]}